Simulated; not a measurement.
{"formula": "K3Cu(CN)4", "space_group": "R3c", "property": "electronic permittivity and Born charges", "method": {"name": "HSE06 perturbation theory, with the ions held, on the structure from r²SCAN", "program": "dft", "known_error": "In our tests of HSE06 on 19 crystals without moments, the electronic permittivity was typically 2% from the measured one, and at worst 35% too low."}, "notes": ["The indices and the reflectance, at normal incidence, hold well below the gap and above the vibrations, and the polarisability is by Clausius and Mossotti's relation. A single permittivity is a mean over directions, and the single index and the reflectance follow from the mean electronic permittivity. The principal indices are listed lowest first, and the birefringence is their spread.", "Tensors have x along a and y in the plane of a and b, and a Born tensor is that of the atom at its site's listed position, with a row for each direction of the field. An element's sites are numbered in the structure's order.", "The structure's stability wasn't tested in HSE06.", "The remaining notes are on the crystal's structure and ground state.", "The gap in r²SCAN is typically 20 to 30% too narrow, by our tests."], "values": {"electronic_permittivity": 2.4, "refractive_index": 1.55, "principal_refractive_indices": [1.544, 1.551, 1.551], "birefringence": 0.007, "reflectance_below_the_gap": 0.046, "electronic_polarisability_Å3_per_formula_unit": 17.3, "electronic_permittivity_tensor": [[2.4, 0, 0], [0, 2.4, 0], [0, 0, 2.38]], "born_charges_e": [{"site": "K", "mean": 1.19, "tensor": [[1.18, -0.09, 0.13], [-0.15, 1.2, 0.04], [0.03, -0.05, 1.2]]}, {"site": "Cu", "mean": -0.32, "tensor": [[-0.35, -0.02, 0], [0.02, -0.35, 0], [0, 0, -0.24]]}, {"site": "C1", "mean": 0.16, "tensor": [[-0.27, -0.01, 0], [0.01, -0.27, 0], [0, 0, 1.03]]}, {"site": "C2", "mean": 0.22, "tensor": [[-0.06, -0.5, 0.17], [-0.48, 0.86, -0.34], [0.18, -0.4, -0.14]]}, {"site": "N1", "mean": -1.02, "tensor": [[-0.67, -0.07, 0], [0.07, -0.67, 0], [0, 0, -1.74]]}, {"site": "N2", "mean": -1.02, "tensor": [[-1.01, -0.51, -0.22], [-0.58, -1.31, -0.23], [-0.29, -0.28, -0.74]]}]}, "measured": ["Measured: refractive index 1.5215 (at 589 nm, 298 K)."], "structure": {"cell": {"a": 9.64, "c": 17.042}, "sites": [["K", "18b", 0.044, 0.4275, 0], ["Cu", "6a", 0, 0, 0.0567], ["C", "6a", 0, 0, 0.1712], ["C", "18b", 0.0171, 0.1971, 0.5198], ["N", "6a", 0, 0, 0.2399], ["N", "18b", 0.0107, 0.3803, 0.1684]], "relaxed_in": "r²SCAN", "starting_structure": "a calculated one from the Materials Project"}, "ground_state": {"method": "r²SCAN", "program": "dft", "energy_above_hull_meV_per_atom": 44, "magnetic_order": "none"}, "run_times": {"this_property": ["HSE06 single point (24 atoms, 9 k-points): 18 s on 16 vCPUs (AMD EPYC).", "HSE06 DFPT permittivity and Born charges with their ground state (24 atoms, 9 k-points, further k-points of its own for the field's response): 70 s on 16 vCPUs (AMD EPYC).", "Together these used 23 vCPU-minutes."]}}